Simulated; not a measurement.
{"material": "amorphous SiO₂/largely crystalline HfO₂ with an oxide layer of 50% W and 50% Zr", "family": "dipole layers between amorphous silica and largely crystalline hafnia", "design": {"dopant": "W", "codopant": "Zr", "share": 50}, "added_cations_1e14_per_cm2": {"W": 3.63, "Zr": 3.63}, "method": "Learned potentials made this structure. NEP89 quenched the two films, and PET-MAD relaxed them, and then, with every mass set to 25 u, melted the middle of the stack at 5000 K, held it at 3200 K for 4.5 ps, cooled it to 1400 K in 9 ps and then to 100 K, and relaxed it. r²SCAN at 500 eV (PAW, Γ point, dipole correction) then relaxed it for up to 12 steps, towards 0.12 eV/Å. Atoms tagged 0 stayed where the potentials put them, and those tagged 2 moved as one body. The undoped stacks' and crystalline oxides' values were calculated beforehand in the DFT code, with the same PAW files. A threshold shift is the vacuum step of a blank, which is the same stack with a layer of HfO₂, less this stack's.", "check_against_measurements": "This method missed its check: for six elements, differences between mean shifts were 0.32 V off, where 0.25 was allowed and predicting no change gives 0.44. That supports a large change's direction, and not its size. The other quantities are unchecked. No measured shift was compared for W. No measured shift was compared for Zr.", "limits": "There is no silicon channel, gate metal or fixed charge, and the layer was put at the interface by hand. The potentials have no explicit long-range electrostatics. PET-MAD's energies favour large dipoles more than r²SCAN's do, so it probably exaggerates differences between layers. The slab's free faces can set its gap. The melt's height is fixed by an assumed volume for each oxide, which the added thickness mostly repeats.", "note": "This is one small glass. Its step scatters from glass to glass by 0.6 to 1.2 V, depending on the layer, so only the mean of many is a prediction. A state's shares are as the DFT code divides it among the atoms, and another division would give other shares.", "zero_of_the_shifts": "The blank only adds HfO₂ to HfO₂, which should shift nothing, yet its vacuum step lies 0.26 ± 0.05 V from that of the stack with no layer, for an unknown cause. So the zero of these shifts is unsure by about that much, and those from the blank were mostly more negative than the measured ones. This layer's mean shift is negative from the blank and positive from the stack with no layer, so the calculation doesn't show which way it moves a threshold.", "threshold_shift_of_all_cells_V": {"mean": -0.053, "standard_error": 0.065, "cells": 128, "mean_from_the_stack_with_no_layer": 0.211}, "r2SCAN": {"vacuum_step_hafnia_less_silica_eV": -0.637, "slab_gap_eV": 2.624, "highest_filled_state_shares": {"O": 0.95, "Si": 0.0, "Hf": 0.04, "W": 0.0, "Zr": 0.0}, "lowest_empty_state_shares": {"O": 0.37, "Si": 0.0, "Hf": 0.05, "W": 0.57, "Zr": 0.01}, "threshold_shift_V": -0.922, "largest_force_left_eV_per_angstrom": 0.268, "dopants": {"W": {"effective_coordination_number": 4.76, "oxygen_bond_angstrom": 1.842, "share_of_its_oxygens_on_Si": 0.1, "share_of_its_oxygens_on_Hf": 0.6}, "Zr": {"effective_coordination_number": 4.69, "oxygen_bond_angstrom": 2.048, "share_of_its_oxygens_on_Si": 0.17, "share_of_its_oxygens_on_Hf": 0.56}}, "Si_O_Si_bridges": 45, "oxygens_on_one_Si": 6, "O_O_bonds": 0}, "structure_from_the_learned_potentials": {"cell_angstrom": [10.5, 10.5, 30.0], "elements": "O O Si O O O O Si Si O O Si O O O Si O O Si Si Si O O Si O O O Si O O Si Si O O O O O Si Si O O O Si Si O O Si O O Si O O O O O O O O O Si O Si Si O O O O Si Si O O Si O Hf O Hf O Hf Hf O O Hf Hf O O O O Hf O O O O O O O Hf O Hf O Hf O Hf O O Hf O O Hf O O O Hf O Hf O O O O O Hf O O O Hf O O O O Hf Hf O Hf Hf Hf O O O Hf O O O O O Hf O O W O W O O O Zr O O O O O O O O O Zr O W O O Zr O W Zr O", "tags": "0111010001010011100100100000110011000100101011101110101000011010111101111122111211212222112221121111121221112222222211111211121212211212222112221111111111111111111111111111", "positions_angstrom": [[2.293, 9.936, 7.196], [7.825, 0.546, 10.0], [3.868, 8.904, 13.868], [2.455, 5.566, 10.765], [10.026, 10.475, 7.401], [5.583, 0.41, 16.359], [7.614, 9.796, 6.092], [3.198, 8.731, 6.601], [0.568, 2.601, 8.669], [4.21, 1.634, 12.689], [9.346, 1.275, 5.304], [3.983, 0.342, 11.632], [1.461, 1.271, 8.677], [9.196, 4.045, 5.436], [7.878, 5.073, 12.314], [6.762, 5.858, 9.668], [4.964, 5.525, 15.51], [6.15, 9.936, 8.248], [1.002, 10.329, 8.095], [7.239, 3.787, 11.483], [3.392, 6.002, 7.478], [3.493, 7.612, 7.754], [2.444, 8.141, 13.981], [0.441, 7.893, 5.801], [5.853, 1.203, 6.286], [0.282, 7.858, 7.443], [1.754, 5.787, 7.544], [6.083, 5.442, 6.743], [7.986, 6.802, 10.316], [5.164, 0.386, 10.536], [0.398, 6.431, 8.253], [9.341, 2.633, 6.225], [7.134, 4.283, 9.917], [3.729, 3.325, 10.749], [2.081, 8.043, 5.529], [0.166, 2.857, 7.127], [4.703, 9.292, 6.12], [2.936, 4.337, 9.787], [6.062, 10.117, 6.631], [10.09, 9.16, 5.22], [0.731, 6.812, 12.537], [6.029, 2.026, 8.747], [0.96, 8.228, 13.339], [9.2, 10.286, 5.996], [0.885, 9.526, 9.525], [1.516, 3.734, 9.293], [1.026, 10.312, 10.948], [9.614, 5.577, 7.657], [10.231, 0.765, 11.212], [4.242, 3.301, 12.309], [9.673, 2.507, 9.463], [6.267, 6.156, 8.186], [10.326, 8.535, 14.428], [4.55, 5.86, 6.276], [2.486, 0.535, 11.056], [10.116, 6.56, 5.289], [7.469, 5.895, 5.97], [5.995, 3.833, 6.747], [8.076, 2.392, 7.204], [6.299, 0.569, 9.418], [4.149, 9.384, 12.324], [9.087, 5.544, 6.081], [8.981, 1.553, 10.563], [3.85, 4.76, 8.447], [0.966, 9.301, 12.169], [0.106, 4.585, 11.892], [5.819, 6.207, 11.003], [0.921, 5.86, 11.223], [6.465, 2.39, 7.229], [8.221, 2.524, 11.615], [0.296, 6.477, 9.85], [7.262, 6.555, 11.792], [1.186, 1.596, 18.672], [8.058, 6.427, 17.662], [4.786, 0.444, 22.771], [8.278, 1.706, 24.349], [9.993, 7.091, 20.937], [1.063, 5.619, 20.645], [5.596, 1.051, 18.28], [6.524, 2.857, 24.778], [3.654, 1.494, 18.214], [9.344, 9.122, 16.033], [10.025, 4.291, 23.247], [3.059, 9.622, 21.09], [4.786, 5.694, 22.765], [10.032, 0.415, 24.724], [1.275, 0.449, 22.766], [4.78, 6.953, 24.347], [3.404, 4.166, 17.211], [10.098, 9.616, 21.1], [10.034, 8.107, 24.776], [8.282, 8.422, 22.963], [4.783, 8.42, 22.958], [6.657, 9.701, 21.185], [5.013, 8.029, 14.542], [4.779, 1.706, 24.35], [6.165, 7.092, 20.898], [5.522, 4.435, 17.251], [0.393, 10.239, 16.669], [8.265, 0.366, 20.574], [9.401, 2.726, 17.338], [1.276, 1.706, 24.348], [9.808, 7.782, 17.555], [1.275, 3.173, 22.957], [1.278, 6.957, 24.343], [1.07, 6.97, 19.147], [6.528, 2.696, 17.086], [9.884, 3.198, 19.185], [6.535, 0.416, 24.721], [4.778, 3.168, 22.955], [3.028, 5.664, 24.709], [10.031, 9.543, 23.25], [8.274, 5.699, 22.766], [3.027, 4.287, 23.244], [8.276, 3.172, 22.959], [1.27, 5.697, 22.763], [8.427, 0.344, 15.83], [6.651, 4.56, 21.123], [8.207, 7.529, 19.405], [2.918, 3.139, 19.214], [2.607, 1.991, 20.777], [3.029, 8.104, 24.775], [2.999, 4.808, 20.909], [4.946, 8.778, 20.532], [9.928, 4.499, 21.11], [6.529, 5.664, 24.722], [9.892, 1.672, 20.501], [6.529, 8.105, 24.78], [4.98, 5.513, 20.43], [6.534, 9.539, 23.252], [8.286, 0.448, 22.768], [1.421, 0.447, 20.626], [8.091, 5.968, 20.735], [6.527, 4.291, 23.249], [8.976, 9.817, 18.943], [10.026, 2.858, 24.776], [3.029, 0.414, 24.717], [8.28, 6.954, 24.351], [3.028, 2.855, 24.774], [8.75, 4.976, 18.948], [3.901, 7.204, 19.489], [1.281, 8.423, 22.953], [10.025, 5.665, 24.719], [3.032, 9.539, 23.25], [7.199, 7.472, 13.057], [4.358, 2.789, 15.323], [10.043, 8.376, 19.496], [9.17, 3.279, 14.318], [10.011, 4.739, 13.728], [7.099, 1.506, 19.527], [3.768, 10.386, 14.543], [2.957, 9.596, 17.139], [3.049, 4.88, 15.397], [7.585, 7.888, 16.162], [5.289, 9.72, 18.889], [2.05, 1.705, 15.941], [6.198, 5.894, 18.483], [2.562, 6.612, 16.49], [7.305, 5.21, 16.224], [1.008, 4.728, 14.675], [4.849, 3.808, 19.215], [1.126, 4.191, 19.146], [6.543, 6.784, 14.871], [6.613, 1.629, 14.217], [5.02, 1.244, 14.876], [9.116, 6.044, 14.431], [3.469, 4.218, 13.349], [8.167, 2.253, 15.906], [1.154, 9.4, 19.104], [1.871, 0.592, 17.225], [2.585, 7.776, 18.012], [5.839, 3.538, 12.204]]}, "structure_after_r2SCAN": {"cell_angstrom": [10.5, 10.5, 30.0], "elements": "O O Si O O O O Si Si O O Si O O O Si O O Si Si Si O O Si O O O Si O O Si Si O O O O O Si Si O O O Si Si O O Si O O Si O O O O O O O O O Si O Si Si O O O O Si Si O O Si O Hf O Hf O Hf Hf O O Hf Hf O O O O Hf O O O O O O O Hf O Hf O Hf O Hf O O Hf O O Hf O O O Hf O Hf O O O O O Hf O O O Hf O O O O Hf Hf O Hf Hf Hf O O O Hf O O O O O Hf O O W O W O O O Zr O O O O O O O O O Zr O W O O Zr O W Zr O", "tags": "0111010001010011100100100000110011000100101011101110101000011010111101111122111211212222112221121111121221112222222211111211121212211212222112221111111111111111111111111111", "positions_angstrom": [[2.293, 9.936, 7.196], [7.779, 0.594, 10.073], [4.195, 8.508, 13.564], [2.6, 5.516, 10.73], [10.026, 10.475, 7.401], [6.118, 0.162, 16.279], [7.614, 9.796, 6.092], [3.198, 8.731, 6.601], [0.568, 2.601, 8.669], [4.224, 1.396, 12.66], [9.346, 1.275, 5.304], [3.955, 0.163, 11.565], [1.461, 1.271, 8.677], [9.196, 4.045, 5.436], [7.568, 5.158, 12.408], [6.788, 5.909, 9.663], [5.419, 5.242, 15.324], [6.15, 9.936, 8.248], [1.002, 10.329, 8.095], [7.181, 3.808, 11.525], [3.392, 6.002, 7.478], [3.493, 7.612, 7.754], [2.654, 8.067, 13.87], [0.441, 7.893, 5.801], [5.853, 1.203, 6.286], [0.282, 7.858, 7.443], [1.754, 5.787, 7.544], [6.083, 5.442, 6.743], [8.156, 6.672, 10.244], [5.087, 0.356, 10.446], [0.398, 6.431, 8.253], [9.341, 2.633, 6.225], [6.99, 4.319, 9.98], [3.735, 3.18, 10.71], [2.081, 8.043, 5.529], [0.166, 2.857, 7.127], [4.703, 9.292, 6.12], [2.99, 4.252, 9.772], [6.062, 10.117, 6.631], [10.09, 9.16, 5.22], [0.953, 6.619, 12.556], [6.029, 2.026, 8.747], [1.133, 8.067, 13.333], [9.2, 10.286, 5.996], [0.842, 9.508, 9.509], [1.534, 3.726, 9.283], [0.96, 10.203, 10.984], [9.614, 5.577, 7.657], [10.194, 0.708, 11.247], [4.258, 3.028, 12.267], [9.684, 2.471, 9.468], [6.267, 6.156, 8.186], [10.559, 8.195, 14.494], [4.55, 5.86, 6.276], [2.425, 0.406, 11.101], [10.116, 6.56, 5.289], [7.469, 5.895, 5.97], [5.995, 3.833, 6.747], [8.076, 2.392, 7.204], [6.283, 0.571, 9.42], [4.157, 9.134, 12.044], [9.087, 5.544, 6.081], [8.978, 1.57, 10.608], [3.85, 4.76, 8.447], [0.886, 9.119, 12.15], [0.28, 4.467, 11.777], [5.908, 6.536, 10.917], [1.068, 5.79, 11.167], [6.465, 2.39, 7.229], [8.306, 2.657, 11.612], [0.394, 6.465, 9.853], [7.38, 6.705, 11.71], [1.718, 1.164, 18.293], [8.552, 5.844, 17.366], [5.386, -0.243, 22.418], [8.878, 1.019, 23.996], [10.546, 6.392, 20.597], [1.633, 4.988, 20.318], [6.151, 0.931, 18.208], [7.124, 2.17, 24.425], [4.114, 1.041, 17.768], [9.701, 8.82, 16.17], [10.624, 3.604, 22.894], [3.621, 8.968, 20.753], [5.385, 5.007, 22.412], [10.631, -0.272, 24.371], [1.875, -0.238, 22.413], [5.38, 6.266, 23.994], [3.86, 3.894, 17.076], [10.625, 8.905, 20.712], [10.634, 7.42, 24.423], [8.881, 7.735, 22.61], [5.383, 7.734, 22.605], [7.319, 9.052, 20.832], [5.268, 7.393, 13.949], [5.379, 1.019, 23.996], [6.756, 6.454, 20.595], [6.007, 3.918, 16.845], [0.92, 9.894, 16.369], [8.891, -0.31, 20.19], [10.015, 2.29, 17.005], [1.876, 1.02, 23.995], [10.385, 7.072, 17.302], [1.875, 2.486, 22.604], [1.877, 6.27, 23.99], [1.732, 6.478, 18.948], [7.195, 2.3, 16.904], [10.4, 2.579, 18.921], [7.135, -0.271, 24.368], [5.378, 2.481, 22.602], [3.627, 4.977, 24.356], [10.631, 8.856, 22.897], [8.874, 5.012, 22.413], [3.626, 3.6, 22.891], [8.875, 2.485, 22.606], [1.87, 5.01, 22.41], [8.836, -0.02, 15.681], [7.212, 3.915, 20.756], [8.764, 6.991, 19.128], [3.391, 2.602, 18.85], [3.201, 1.384, 20.407], [3.628, 7.417, 24.422], [3.603, 4.222, 20.463], [5.523, 8.287, 20.215], [10.531, 3.803, 20.786], [7.129, 4.977, 24.37], [10.566, 0.972, 20.206], [7.128, 7.419, 24.427], [5.598, 4.91, 20.05], [7.134, 8.852, 22.899], [8.886, -0.238, 22.415], [1.982, -0.12, 20.278], [8.615, 5.379, 20.428], [7.127, 3.604, 22.896], [9.582, 9.216, 18.439], [10.626, 2.171, 24.423], [3.628, -0.272, 24.364], [8.88, 6.267, 23.998], [3.627, 2.168, 24.422], [9.28, 4.411, 18.655], [4.58, 6.741, 19.145], [1.88, 7.736, 22.6], [10.625, 4.978, 24.366], [3.631, 8.852, 22.897], [7.67, 7.602, 12.954], [5.08, 2.576, 15.216], [10.638, 7.67, 19.158], [9.687, 3.022, 14.095], [10.451, 4.566, 13.658], [7.918, 1.058, 19.232], [4.527, 9.892, 14.355], [3.53, 9.187, 16.811], [3.457, 4.704, 15.303], [7.962, 7.42, 16.052], [5.748, 9.56, 18.788], [2.76, 1.177, 15.443], [6.711, 5.266, 18.208], [3.002, 6.405, 16.257], [7.776, 4.698, 15.89], [1.337, 4.662, 14.739], [5.476, 2.953, 18.839], [1.598, 3.657, 18.798], [7.015, 6.419, 14.581], [7.025, 1.114, 13.948], [5.514, 0.895, 14.781], [9.342, 5.771, 14.21], [3.517, 3.948, 13.322], [8.727, 1.899, 15.647], [1.711, 8.873, 18.75], [2.472, 0.183, 16.822], [3.193, 7.469, 17.834], [5.845, 3.286, 12.196]]}, "run_times": ["melt and quench of 2 cells with the learned potential PET-MAD, 64 runs (172 atoms): 2,809 to 6,011 s each on 4 vCPUs (AMD EPYC, Intel Xeon).", "r²SCAN relaxation, 128 runs (172 atoms): 131 to 934 s each on 16 vCPUs (AMD EPYC, Intel Xeon).", "HSE06 single point, 4 runs (172 atoms): 763 to 1,164 s each on 16 vCPUs (Intel Xeon)."]}